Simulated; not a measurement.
{"formula": "Hf3Ni7P4", "space_group": "C2/m", "property": "electric field gradients and quadrupole couplings", "method": {"name": "r²SCAN", "program": "our DFT code", "known_error": "In our tests on 74 crystals, 83 quadrupole couplings of various elements lay typically 10% from the measured ones, and within 25% four times in five, though small ones can be far off."}, "notes": ["The gradients are for atoms at rest. Vzz is the tensor's principal value of largest size. A coupling is the size of eQVzz/h, for the isotope's tabulated quadrupole moment Q (Stone, IAEA, INDC(NDS)-0833, 2021). A site's number counts its element's sites in the structure's order.", "Spin–orbit coupling is left out, which can move the gradients at and beside Hf. In our tests it moved some heavy elements' by next to nothing, and Bi's in Bi₂Se₃ by over half.", "The gradient at Ni1, Ni2, Ni3 and Ni4 is less sure than the known error says. In our repeats of gradients over 0.3 × 10²¹ V/m² that passed our other checks, our DFT code's and VASP's sizes differed by over a quarter at 17 of 48 sites of Ni and 12 of 44 of Ir, against 4% of all others."], "values": {"sites": {"Hf1": {"Vzz_1e21_V_per_m2": -7.9, "asymmetry": 0.33, "Vzz_axis": "along c", "isotope": "177Hf", "quadrupole_coupling_size_MHz": 644, "highest_NQR_line_MHz": 136}, "Hf2": {"Vzz_1e21_V_per_m2": -2.84, "asymmetry": 0.53, "Vzz_axis": "towards a neighbouring Ni", "isotope": "177Hf", "quadrupole_coupling_size_MHz": 232, "highest_NQR_line_MHz": 48.2}, "Ni1": {"Vzz_1e21_V_per_m2": 3.28, "asymmetry": 0.71, "isotope": "61Ni", "quadrupole_coupling_size_MHz": 12.9, "highest_NQR_line_MHz": 6.95}, "Ni2": {"Vzz_1e21_V_per_m2": 1.15, "asymmetry": 0.12, "isotope": "61Ni", "quadrupole_coupling_size_MHz": 4.49, "highest_NQR_line_MHz": 2.25}, "Ni3": {"Vzz_1e21_V_per_m2": 0.38, "asymmetry": 0.06, "isotope": "61Ni", "quadrupole_coupling_size_MHz": 1.5, "highest_NQR_line_MHz": 0.749}, "Ni4": {"Vzz_1e21_V_per_m2": -2.51, "asymmetry": 0.32, "isotope": "61Ni", "quadrupole_coupling_size_MHz": 9.84, "highest_NQR_line_MHz": 5.0}, "P1": {"Vzz_1e21_V_per_m2": 3.05, "asymmetry": 0.53}, "P2": {"Vzz_1e21_V_per_m2": 2.38, "asymmetry": 0.11}}}, "structure": {"cell": {"a": 13.902, "b": 3.643, "c": 8.533, "beta": 125.47}, "sites": [["Hf", "2a", 0, 0, 0], ["Hf", "4i", 0.3208, 0, 0.3242], ["Ni", "2c", 0, 0, 0.5], ["Ni", "4i", 0.1669, 0, 0.4267], ["Ni", "4i", 0.3113, 0, 0.9788], ["Ni", "4i", 0.4894, 0, 0.7087], ["P", "4i", 0.1091, 0, 0.8246], ["P", "4i", 0.3403, 0, 0.7415]], "relaxed_in": "r²SCAN", "starting_structure": "a calculated one from the Alexandria database"}, "ground_state": {"method": "r²SCAN", "program": "our DFT code", "energy_above_hull_meV_per_atom": 0, "magnetic_order": "none"}, "notes_on_the_results": {"notes": ["At Ni1, Ni2, Ni3, Ni4, P1 and P2, a coarser mesh of k-points may change the gradient by up to a quarter, or by 0.04 × 10²¹ V/m² where it is small."]}, "run_times": {"this_property": ["Our DFT code, r²SCAN single point with electric field gradients, 2 runs (14 atoms): 35 s (576 k-points) and 59 s (1,080 k-points) on 16 vCPUs (AMD EPYC)."]}}